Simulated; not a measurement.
{"formula": "KPbCoBr5", "space_group": "C2/c", "property": "band gap", "method": {"name": "HSE06, without phonons or spin–orbit coupling, but for the values that name the coupling", "program": "dft", "known_error": "In our tests on 44 magnetic insulators of 3d metals, HSE06 missed the measured gap, mostly an edge of absorption, by 0.7 eV on average, and was usually too wide."}, "notes": ["Excitations within a partly filled d shell can absorb light far below this gap.", "That is with the moments along c, and is only an estimate, since a magnet's band edges may be other states in the two methods.", "Coordinates of k are in the reciprocal axes of the conventional cell.", "The remaining notes are on the crystal's structure and ground state.", "r²SCAN+U+rVV10 can choose the wrong magnetic order, or give one to a crystal that really has none."], "structure": {"cell": {"a": 9.384, "b": 12.608, "c": 10.227, "beta": 113.42}, "sites": [["K", "4e", 0, 0.3618, 0.25], ["Pb", "4a", 0, 0, 0], ["Co", "4e", 0, 0.6834, 0.25], ["Br", "4e", 0, 0.1098, 0.25], ["Br", "8f", 0.1362, 0.2108, 0.6399], ["Br", "8f", 0.1675, 0.4279, 0.9455]], "relaxed_in": "r²SCAN+U+rVV10 (U = 2.3 eV on Co)", "starting_structure": "a calculated one from the Alexandria database"}, "values": {"band_gap_eV": 3.43, "gap_type": "direct", "valence_top_at": "zone-boundary point k = (0, 1, 0)", "conduction_bottom_at": "zone-boundary point k = (0, 1, 0)", "least_direct_gap_eV": 3.43, "band_gap_with_spin_orbit_eV": 3.25, "sizes_of_the_largest_moments_within_atomic_spheres_μB": {"Co": 2.62}}, "ground_state": {"method": "r²SCAN+U+rVV10", "program": "dft", "energy_above_hull_meV_per_atom": 58, "band_gap_eV": 2.65, "band_gap_with_spin_orbit_eV": 2.47, "magnetic_order": "antiferromagnetic"}, "notes_on_the_results": {"notes": ["The gap with spin–orbit coupling is HSE06's, less the 0.18 eV that the coupling takes from the gap in r²SCAN+U+rVV10 on this structure."]}, "run_times": {"this_property": ["HSE06 single point with band energies (16 atoms, 18 k-points, bands at 5 k-points, spin-polarised): 96 s on 16 vCPUs (Intel Xeon)."]}}